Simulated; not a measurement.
{"formula": "BiTaO4", "space_group": "P-1", "property": "lattice thermal conductivity", "of": {"temperature_K": 600}, "method": {"name": "the phonons' Boltzmann equation with three-phonon, four-phonon and isotope scattering, and wave-like tunnelling between branches, on forces from r²SCAN", "program": "The DFT code, phono3py 4.13 and FourPhonon 1.3, with our own scripts for the force constants", "known_error": "In our tests near 300 K, some in PBEsol, crystals that were too anharmonic for this method or had imaginary modes came out at 0.3 to 4 times the measured value."}, "notes": ["The crystal is taken as perfectly ordered, and any mixing of its elements on one kind of site, as in a solid solution, would usually lower the conductivity, and greatly if their masses differ widely.", "An element's sites are numbered in the order in which the structure lists them.", "Wavevectors q are in the reciprocal axes of the conventional cell.", "The vibrations are calculated without spin–orbit coupling, which can shift them with such heavy atoms.", "The remaining notes are on the crystal's structure and ground state.", "A real form can lie above another if it is made at high pressure or temperature. DFT can also misrank two forms, as r²SCAN puts rutile above anatase, and hcp Co above bcc.", "With spin–orbit coupling a gap in r²SCAN is usually too narrow, so it needn't be nearer the real one than the gap without."], "caution": "Some of these results are doubtful; see the notes after them.", "structure": {"cell": {"a": 5.59, "b": 7.694, "c": 7.805, "alpha": 102.68, "beta": 90.16, "gamma": 93.5}, "sites": [["Bi", "2i", 0.2136, 0.1664, 0.384], ["Bi", "2i", 0.2678, 0.1187, 0.8789], ["Ta", "2i", 0.2585, 0.675, 0.3097], ["Ta", "2i", 0.2752, 0.6568, 0.8083], ["O", "2i", 0.0449, 0.8479, 0.8551], ["O", "2i", 0.0629, 0.8928, 0.3271], ["O", "2i", 0.0575, 0.4556, 0.781], ["O", "2i", 0.2075, 0.6705, 0.5493], ["O", "2i", 0.3408, 0.6838, 0.0531], ["O", "2i", 0.4253, 0.4522, 0.2705], ["O", "2i", 0.4559, 0.1662, 0.6359], ["O", "2i", 0.4893, 0.1058, 0.1783]], "relaxed_in": "r²SCAN", "starting_structure": "a calculated one from the Materials Project"}, "values": {"conductivity_W_per_m_K": null}, "ground_state": {"method": "r²SCAN", "program": "dft", "energy_above_hull_meV_per_atom": 9, "magnetic_order": "none"}, "notes_on_the_results": {"notes": ["The conductivity isn't settled, since at 600 K the calculated widths of its phonons are on average 8.9% of their frequencies, and we trust this perturbation theory only up to 8%. The fitted force constants give no imaginary phonon.", "The solution itself came to 1.56 W/(m K), as a mean over directions. That and the figures below may be far off, and count as no values. In our tests, crystals that were too anharmonic mostly came out at 0.4 to 0.9 times their measured conductivities, but CuI at 4 times. The force constants were fitted to the forces in 142 randomly displaced supercells, with Born charges found by perturbation theory with r²SCAN.", "By direction, the solution came to 1.52 W/(m K) along a, 1.38 along b and 1.82 along c, and its principal values are 1.34, 1.51 and 1.84. The lowest lies 10° from the normal to a and c.", "The heat capacity is 2.84 MJ/(m³ K). In displacements as large as classical thermal motion's, the cubic forces are 20% of the harmonic ones. The strongest bonds set that figure, which says little of a loosely held atom. Over all the modes, most of which carry little heat, the phonons' widths are on average 8.9% of their frequencies. Four-phonon collisions make 18% of the scattering of those that carry the heat.", "Half of the heat is carried by phonons below 54 cm⁻¹, and nine tenths below 511, in a spectrum that reaches 911. Half is carried by free paths of over 2.4 nm, in modes that hold 1.5% of the heat capacity. Half is carried by phonons that are faster than 2.0 km/s, and half by those that live longer than 1.6 ps. These medians follow whichever modes still carry the heat, so more scattering can raise them.", "By frequency, in steps of 100 cm⁻¹ from zero, the shares of the heat are 65, 12, 7, 5, 2, 2, 2 and 3%, with 3% above 800. By branch, counted from the lowest at each wavevector, the first 6 carry 20, 19, 12, 2, 1 and 1%, and the other 66 together 46%.", "These are the 8 modes with the largest shares of the heat on this mesh of 225 wavevectors, each with its number of equivalent wavevectors, its frequency, speed and lifetime, and their joint share: branch 3 at q = (1/9, 0, 0), ×2, 31 cm⁻¹, 4.5 km/s, 6.7 ps, 3.1%; branch 3 at q = (0, 1/5, 0), ×2, 37 cm⁻¹, 3.6 km/s, 6.8 ps, 3.0%; branch 2 at q = (1/9, 0, 0), ×2, 19 cm⁻¹, 2.7 km/s, 12 ps, 2.0%; branch 1 at q = (0, 0, 1/5), ×2, 18 cm⁻¹, 2.0 km/s, 14 ps, 1.9%; branch 1 at q = (1/9, 0, 0), ×2, 16 cm⁻¹, 2.6 km/s, 12 ps, 1.9%; branch 2 at q = (1/9, −1/5, 0), ×2, 28 cm⁻¹, 2.3 km/s, 13 ps, 1.9%; branch 2 at q = (0, 1/5, 0), ×2, 22 cm⁻¹, 2.3 km/s, 9.3 ps, 1.7%; branch 1 at q = (1/9, 0, −1/5), ×2, 26 cm⁻¹, 2.4 km/s, 11 ps, 1.6%. The modes nearest Γ also stand for the longer waves that the mesh misses, so their shares, and those of the lowest frequencies, depend on the mesh. The four-phonon rates are sampled at random, so the lifetime and share of a mode that is scattered mostly that way can be far off.", "It would be 11% higher without four-phonon scattering, the same with one isotope of each element, and the same by relaxation times, which treat every collision as resisting the flow. Tunnelling between modes gives 56% of it, or 0.88 W/(m K), which is left out of the shares of the heat above. Our own correction for the longest sound waves, which phono3py's mesh samples poorly, gives 6% of the conductivity. In grains of 100 nm, whose walls scatter every phonon, it is 1.50 W/(m K), or 96% as much. Of the heat in those grains, tunnelling aside, half is carried below 69 cm⁻¹ and nine tenths below 553, and the lowest three branches carry 46%. With the bulk crystal's tunnelling, the conductivity within such a grain is 1.45 W/(m K) along a, 1.32 along b and 1.77 along c. Tunnelling isn't calculated again for the mean values without four-phonon scattering, with one isotope of each element and in grains, but is held at 0.88 W/(m K).", "By the fitted force constants, the lowest optical mode at Γ is 48 cm⁻¹, with 79% of its kinetic energy on Bi (48% on Bi1 and 32% on Bi2) and 16% on Ta; and the lowest mode of the waves that double the cell, at q = (0, 0, 1/2), is 38 cm⁻¹, with 57% of its kinetic energy on Bi (37% on Bi2 and 20% on Bi1) and 34% on Ta (21% on Ta1 and 14% on Ta2). Under 40 cm⁻¹ the fit can be off by tens of cm⁻¹, and can hide a weak instability.", "At 600 K its phonons are strongly damped. Heat then also shifts their frequencies, which is left out, and can change the value by a third or more.", "A separate calculation of its harmonic spectrum, by frozen waves, found no imaginary mode at its own wavevectors.", "The remaining notes are on the crystal's structure and ground state.", "The crystal lies 9 meV per atom above another structure of this formula, a measured one (COD 1532721) in space group Pnna.", "Without spin–orbit coupling, a wide gap in r²SCAN of an oxide of Bi is typically within about 10% of the measured edge of absorption."]}, "run_times": {"this_property": ["Drawing of randomly displaced supercells: 4 s on 4 vCPUs (Intel Xeon).", "r²SCAN single point, 146 runs: from 10 s (72 atoms, 4 k-points) to 46 s (120 atoms, 2×2×2 k-mesh) on 16 vCPUs, summing to 50 min.", "r²SCAN DFPT permittivity and Born charges with their ground state (24 atoms, 36 k-points, further k-points of its own for the field's response): 42 s on 16 vCPUs (AMD EPYC).", "phono3py and FourPhonon, phonon Boltzmann transport with three-phonon scattering and randomly sampled four-phonon processes, after a fit of force constants to given forces (24 atoms, 225 three-phonon q-points): 22 min on 16 vCPUs (AMD EPYC).", "Together these used 19 vCPU-hours."]}}